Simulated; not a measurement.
{"formula": "Ca2MgCu", "space_group": "Cmcm", "property": "electric field gradients and quadrupole couplings", "method": {"name": "r²SCAN", "program": "dft", "known_error": "In our tests on 74 crystals, 83 quadrupole couplings of various elements lay typically 10% from the measured ones, and within 25% four times in five, though small ones can be far off."}, "notes": ["The gradients are for atoms at rest. Vzz is the tensor's principal value of largest size. A coupling is the size of eQVzz/h, for the isotope's tabulated quadrupole moment Q (Stone, IAEA, INDC(NDS)-0833, 2021)."], "caution": "Some of these results are doubtful; see the notes after them.", "structure": {"cell": {"a": 3.706, "b": 12.583, "c": 9.272}, "sites": [["Ca", "8f", 0, 0.1345, 0.0646], ["Mg", "4c", 0, 0.4233, 0.25], ["Cu", "4c", 0, 0.7695, 0.25]], "relaxed_in": "r²SCAN", "starting_structure": "a calculated one from the Alexandria database"}, "values": {"sites": {"Ca": {"Vzz_1e21_V_per_m2": 0.87, "asymmetry": 0.0, "isotope": "43Ca", "quadrupole_coupling_size_MHz": 0.862, "highest_NQR_line_MHz": 0.185}, "Mg": {"Vzz_1e21_V_per_m2": 0.37, "asymmetry": 0.82, "isotope": "25Mg", "quadrupole_coupling_size_MHz": 1.78, "highest_NQR_line_MHz": 0.485}, "Cu": {"Vzz_1e21_V_per_m2": 1.24, "asymmetry": 0.87, "Vzz_axis": "along c", "isotope": "63Cu", "quadrupole_coupling_size_MHz": 6.61, "highest_NQR_line_MHz": 3.69}}}, "ground_state": {"method": "r²SCAN", "program": "dft", "energy_above_hull_meV_per_atom": 73, "magnetic_order": "none"}, "notes_on_the_results": {"notes": ["By Löwdin's projections, Cu's d orbitals hold 9.81 electrons, and dxy + dx²−y² − (dxz + dyz)/2 − dz² is +0.01, with z along the axis of Vzz. These counts move charge from anions to cations, so they compare only between sites with like neighbours, and to about 0.03 electron. A positive imbalance makes Vzz more positive, but uneven p orbitals, which aren't counted, often outweigh it.", "At Ca and Mg, a coarser mesh of k-points may change the gradient by up to a quarter, or by 0.04 × 10²¹ V/m² where it is small.", "Where the asymmetry is near 1, Vzz's sign and axis say little."]}, "run_times": {"this_property": ["r²SCAN single point with electric field gradients, 2 runs (8 atoms): 14 s (864 k-points) and 19 s (1,920 k-points) on 16 vCPUs (AMD EPYC).", "r²SCAN single point (8 atoms, 432 k-points): 38 s on 4 vCPUs (AMD EPYC).", "Together these used 11 vCPU-minutes."]}}